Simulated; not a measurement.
{"formula": "SrLa2TiN4", "space_group": "Cmcm", "property": "refractive index and optical absorption", "method": {"name": "r²SCAN by independent particles, moved to HSE06's gap, without excitons, local fields, phonons or spin–orbit coupling", "program": "dft", "known_error": "In our tests on 54 crystals with direct gaps over 1.2 eV, it missed the refractive index measured below the gap by 3% on average, while Abbe numbers were about a quarter too high, and absorption near the edge was often only half the measured."}, "notes": ["r²SCAN misplaces the f levels of La, so the transitions from or to them are unreliable.", "The onsets share the error of HSE06's gap. In our tests on 150 semiconductors to which it gave 1 to 4 eV, HSE06 missed the measured gap by 0.3 eV on average, and was up to about 1 eV too narrow in ionic ones.", "Coordinates of k are in the reciprocal axes of the conventional cell.", "The remaining notes are on the crystal's structure and ground state.", "The gap in r²SCAN is typically 20 to 30% too narrow, by our tests."], "caution": "Some of these results are doubtful; see the notes after them.", "values": {"refractive_index_at_long_wavelengths": 2.57, "electronic_permittivity": 6.61, "refractive_index_at_589_nm": 2.82, "refractive_index_at_589_nm_by_polarisation": {"along a": 2.81, "along b": 2.81, "along c": 2.86}, "birefringence_at_long_wavelengths": 0.056, "birefringence_at_589_nm": 0.05, "abbe_number": null, "onset_of_direct_absorption_at_1_per_μm_eV": 2.31, "onset_above_band_gap_eV": 0.28, "onset_of_direct_absorption_at_10_per_μm_eV": 3.07, "direct_absorption_at_589_nm_per_μm": 0, "efficiency_of_an_ideal_solar_cell_0.5_μm_thick_by_direct_absorption_percent": 14.6}, "structure": {"cell": {"a": 3.636, "b": 12.44, "c": 12.525}, "sites": [["Sr", "4c", 0, 0.1075, 0.25], ["La", "8f", 0, 0.3706, 0.0387], ["Ti", "4c", 0, 0.8288, 0.25], ["N", "4a", 0, 0, 0], ["N", "4c", 0, 0.4049, 0.25], ["N", "8f", 0, 0.2612, 0.6305]], "relaxed_in": "r²SCAN", "starting_structure": "a calculated one from the Alexandria database"}, "ground_state": {"method": "r²SCAN", "program": "dft", "energy_above_hull_meV_per_atom": 99, "magnetic_order": "none"}, "notes_on_the_results": {"notes": ["Every transition is moved up by 0.62 eV, which makes the least direct gap 2.12 eV, as in HSE06. The band gap in HSE06 is 2.03 eV, and without phonons nothing is absorbed between the two.", "The transition across r²SCAN's least direct gap, at the zone-boundary point k = (0.5, 0.5, 0), is weak: its Kane energy 2|p|²/m is 0.10 eV, as a mean over polarisations (0.04 along a, 0.26 along b and 0.00 along c). The first transition at that point whose mean Kane energy is 1 eV or more lies 1.19 eV higher.", "The polarisations' onsets lie close together: their spread, from where one reaches 1 per μm to where all do, is 0.04 eV.", "Up to 9 eV, the mean ε₂, smoothed by 0.1 eV, has peaks of 6.4 at 4.1 eV, 7.0 at 5.8 eV and 6.6 at 7.8 eV.", "The mean index rises by 0.2229 from 656 to 486 nm, for an Abbe number of 8.2, which doesn't count, since the crystal absorbs at or near those wavelengths.", "Sunlight (AM1.5G) offers 14.0 mA/cm² above the band gap of 2.03 eV, of which a film 500 nm thick on a mirror, with no reflection at its front, absorbs 9.2 by direct transitions. With only the radiative loss of a perfect absorber with that gap, a film's efficiency would be 14.6%.", "Spin–orbit coupling, which is left out, narrows the band gap by 0.08 eV, and may move the onsets by as much. The absorption at 589 nm could then be much stronger."]}, "run_times": {"this_property": ["HSE06 single point (16 atoms, 96 k-points): 24 s on 16 vCPUs (AMD EPYC).", "r²SCAN single point with independent-particle optics (16 atoms, 80 k-points, 40-point k-mesh for the optics, 189 bands, k·p interpolation between the k-points): 97 s on 4 vCPUs (AMD EPYC).", "r²SCAN single point with independent-particle optics (16 atoms, 80 k-points, 1 k-point for the optics, 93 empty bands): 29 s on 4 vCPUs (AMD EPYC).", "Together these used 15 vCPU-minutes."]}}